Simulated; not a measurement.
{"formula": "Sr2Pd5Pt5", "space_group": "Pmmm", "property": "optical response and colour of a metal", "method": {"name": "r²SCAN", "program": "dft", "known_error": "In our tests on 21 metals, its reflectance near 633 nm missed the measured one by 4 percentage points in the median, but by 19 to 28 in copper, TiN and AuAl₂, and in an earlier test by 38 in VN."}, "notes": ["The spectrum is that of independent particles, without local fields or spin–orbit coupling. The free electrons' damping isn't calculated, but taken as 0.1 eV. The transitions between bands are smeared by 0.1 eV, and their lifetimes, which would smooth peaks and dips, are left out.", "A reflectance is a flat surface's at normal incidence, and the colour is that of its mirror reflection in daylight. They and ε are means over polarisations. The film is free-standing and has that mean ε, and the sunlight is AM1.5G. The sphere is far smaller than the wavelength, and a value for a range is a mean over photon energy.", "The lowest plasmon is taken as the first energy at which ε₁ rises through zero with an ε₂ under 2, or under 5 if that zero is sharp. The strongest peak of energy loss can lie far higher."], "structure": {"cell": {"a": 4.402, "b": 5.392, "c": 9.364}, "sites": [["Sr", "1a", 0, 0, 0], ["Sr", "1g", 0, 0.5, 0.5], ["Pd", "1d", 0.5, 0, 0.5], ["Pd", "2q", 0, 0, 0.3316], ["Pd", "2r", 0, 0.5, 0.167], ["Pt", "1f", 0.5, 0.5, 0], ["Pt", "4v", 0.5, 0.2487, 0.248]], "relaxed_in": "r²SCAN", "starting_structure": "a calculated one from the Alexandria database"}, "values": {"unscreened_plasma_energy_of_free_electrons_eV": 4.46, "least_unscreened_plasma_energy_over_polarisations_eV": 3.79, "polarisation_of_plasmon_and_onset": "along a", "lowest_plasmon_eV": 7.2, "interband_onset_eV": null, "reflectance_percent": {"450 nm": 62, "550 nm": 63, "633 nm": 64, "650 nm": 65}, "permittivity_at_633_nm": {"ε1": -9.8, "ε2": 21}, "interband_ε2": {"0.5 eV": 77, "0.75 eV": 35, "1 eV": 40, "1.25 eV": 36, "1.5 eV": 30, "2 eV": 20, "3 eV": 10, "5 eV": 4.3}, "plasmonic_quality_−ε1/ε2_at_633_nm": 0.47, "colour_CIELAB": {"L*": 83, "a*": 0, "b*": 1, "C*": 1}, "sunlight_absorbed_by_an_opaque_piece_percent": 33, "daylight_through_a_10_nm_film_percent": 22, "width_of_hyperbolic_range_eV": 0.0, "absorption_of_a_small_sphere_in_water_um2_per_um3": {"400 to 700 nm": 17, "700 to 1350 nm": 4.2}, "mean_interband_ε2_from_800_to_2500_nm": 39}, "ground_state": {"method": "r²SCAN", "program": "dft", "energy_above_hull_meV_per_atom": 0, "magnetic_order": "none"}, "notes_on_the_results": {"notes": ["The free electrons' plasma energy is 4.46 eV (5.0 along a, 4.6 along b and 3.8 along c). The plasmon is given for light polarised along a, where the crystal conducts best. That polarisation's ε₁ first rises through zero at 1.17 eV, but with an ε₂ of 36 that is too damped to count as a plasmon. The lowest zero that is sharp, or has little loss, is the plasmon at 7.20 eV. By axis, the lowest plasmons are: 7.20 eV (a zero at 1.17 eV is too damped) along a, none under 8 eV (a zero at 6.99 eV is too damped) along b and none under 8 eV (a zero at 6.89 eV is too damped) along c.", "For light polarised along a, the ε₂ of the transitions between bands is already over 1 at 0.3 eV, the lowest energy that is looked at, so no onset is given. A clear window, in which it stays under 1 just above the plasmon, is looked for only where the plasmon lies under 5 eV.", "At 633 nm, depending on the polarisation, it reflects 69% along a, 63% along b and 60% along c, a contrast of 9 points.", "The absorption of a small sphere of it in water has no strong, clear peak between 0.5 and 5 eV, but rises to 116 μm² per μm³ by 5 eV. The sphere's plasmon needs ε₁ near −3.5 and a small ε₂.", "From 6.90 eV to 7.20 eV, ε₁ is negative for one polarisation and positive for another, and that is the widest of several such stretches. But to count as hyperbolic it has to be larger in size than ε₂ in both, and no such range is 0.05 eV wide. Within that stretch it comes nearest at 7.08 eV, where ε is −0.21 + 2.1i along a, 0.14 + 2.7i along b and 0.28 + 2.9i along c."]}, "run_times": {"this_property": ["r²SCAN single point with independent-particle optics (12 atoms, 280 k-points, 140-point k-mesh for the optics, 227 bands, k·p interpolation between the k-points): 3.2 min on 4 vCPUs (AMD EPYC)."]}}